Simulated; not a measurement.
{"material": "CuZn(110) on La₂O₃(0001) (A-type sesquioxide structure)", "family": "metal films on oxides and halides", "design": {"metal": "CuZn(110)", "substrate": "La2O3(0001)"}, "interface": "CuZn(110) on La₂O₃(0001) (A-type sesquioxide structure)", "metal_structure": "caesium chloride", "model": "A clean film on a clean face, at 0 K. It is strained to a common cell with at least six of its atoms to a layer, and never to a smaller one or a multiple of that, even where the two lattices match, so it usually meets the face at many different sites. The work of adhesion is the work to part them, or twice the metal's surface energy if that is less. The contact angle follows from it by the Young–Dupré equation.", "method": "r²SCAN+rVV10 with PAW at 450 eV, in the DFT code. The learned potential PET-MAD searched for the face's reconstruction and the film's placing, and DFT relaxed the lowest that it found, with the ceramic's lower half held and the film's outer layers rigid. There is no dipole correction. Each material's crystal and surface energy, and an insulator's band edges, were calculated once beforehand, and aren't among this design's timed runs.", "check_against_measurements": {"summary": "The work of adhesion was compared with published wetting, mostly read at second hand (Harding 1970, Ogino 1973, Li 1992, Gladkikh 2015, and others). Nearly all is of liquid drops, whose works were divided by 0.78, the median ratio of the liquids' measured tensions to the calculated surface energies. On 46 pairs, changes were 0.73 J/m² off, against 0.84 for predicting none, but changes of substrate alone were no better than predicting none, and Fe, Co and Ni on silica came out about 1 J/m² too low. So the least change is supported only for a change of metal. A single contact angle, fitted to all pairs, does better, at 0.60. Pairs that reacted in the laboratory were left out, though some are allowed here, such as Ti on MgO. The angle was not scored, and the height and the barrier are unchecked. Three pairs that were found later, on Y₂O₃ and BaTiO₃, were missed by 0.4 to 0.6 J/m², and leave those figures nearly as they are. Only 16 of the listed crystals were compared, so the rest are unchecked, as are films of Sb, Bi and compounds.", "properties": {"work of adhesion": {"bar": "missed, with an error in a change of 0.73 J/m² where at most 0.45 was allowed, and 73% of signs right where 80% were needed", "least_change_taken_as_resolved": "0.8 J/m²"}}, "failed": {"a work of adhesion's change between two substrates": "an error in a change of 0.68 J/m², against a bar of 0.45 and 0.60 for predicting no change"}}, "warnings": ["The film is perfectly ordered, and none of its elements is let gather at a face. Its contact angle is only formal."], "work_of_adhesion_J_per_m2": 0.81, "work_to_part_J_per_m2": 0.81, "work_to_part_before_sides_relax_J_per_m2": 1.2, "work_to_part_by_PET_MAD_J_per_m2": 0.59, "given_back_as_sides_relax_J_per_m2": {"film": 0.18, "ceramic": 0.2}, "contact_angle_degrees": 120, "metal_surface_energy_J_per_m2": 1.61, "ceramic_surface_energy_mean_of_both_faces_J_per_m2": 0.98, "first_layer_above_highest_ceramic_atom_angstrom": 2.26, "first_layer_to_nearest_ceramic_atom": {"Cu–O": {"least_angstrom": 1.99, "mean_angstrom": 3.03, "film_atoms": 8, "film_atoms_near_the_least": 2, "near_means_within_angstrom": 0.35}, "Cu–La": {"least_angstrom": 3.32, "mean_angstrom": 3.49, "film_atoms": 8, "film_atoms_near_the_least": 6, "near_means_within_angstrom": 0.35}, "Zn–O": {"least_angstrom": 2.01, "mean_angstrom": 2.94, "film_atoms": 8, "film_atoms_near_the_least": 2, "near_means_within_angstrom": 0.35}, "Zn–La": {"least_angstrom": 3.3, "mean_angstrom": 3.45, "film_atoms": 8, "film_atoms_near_the_least": 8, "near_means_within_angstrom": 0.35}}, "in_the_top_angstrom_of_a_cell_of_the_bare_face": "1 O and 1 La", "area_angstrom2": 93.6, "film_principal_strains": [0.0454, -0.0634], "angle_as_laid_between_film_shortest_in_plane_bond_and_face_shortest_repeat_degrees": 4.7, "k_mesh": [4, 2, 1], "electron_barrier_with_HSE06_edges_eV": 2.51, "ceramic_HSE06_gap_on_its_mesh_eV": 5.29, "barrier_range_over_the_middle_atoms_eV": 0.42, "barrier_definition": "The bulk's HSE06 conduction edge, lined up on the electrostatic potential at the slab's middle atoms, less the slab's r²SCAN+rVV10 Fermi level. The range is the span of those atoms' line-ups. That span is between single sites of a thin, relaxed slab, and isn't the mean's error. In 173 test designs the innermost atoms alone moved the mean by at most about 0.25 eV.", "bulk_HSE06_and_r2SCAN_edges_seconds_on_16_CPUs": 53, "crystals": ["CuZn is indexed in Pm-3m, with a = 2.906 Å, as DFT relaxed it. It started from the Crystallography Open Database's entry 9008814, which PET-MAD relaxed first."], "structure_relaxed_by_PET_MAD": {"cell_angstrom": [[0.0, 6.805, 0.0], [-13.75, 3.402, 0.0], [0.0, 0.0, 30.236]], "elements": ["O", "O", "O", "O", "O", "O", "O", "La", "La", "La", "La", "La", "La", "La", "O", "O", "O", "O", "O", "O", "O", "La", "La", "La", "La", "La", "La", "La", "O", "O", "O", "O", "O", "O", "O", "O", "O", "O", "O", "O", "O", "O", "La", "La", "La", "La", "La", "La", "La", "O", "O", "O", "O", "O", "O", "O", "La", "La", "La", "La", "La", "La", "La", "O", "O", "O", "O", "O", "O", "O", "Zn", "Zn", "Zn", "Zn", "Zn", "Zn", "Zn", "Zn", "Cu", "Cu", "Cu", "Cu", "Cu", "Cu", "Cu", "Cu", "Zn", "Zn", "Zn", "Zn", "Zn", "Zn", "Zn", "Zn", "Cu", "Cu", "Cu", "Cu", "Cu", "Cu", "Cu", "Cu", "Zn", "Zn", "Zn", "Zn", "Zn", "Zn", "Zn", "Zn", "Cu", "Cu", "Cu", "Cu", "Cu", "Cu", "Cu", "Cu", "Zn", "Zn", "Zn", "Zn", "Zn", "Zn", "Zn", "Zn", "Cu", "Cu", "Cu", "Cu", "Cu", "Cu", "Cu", "Cu"], "positions_angstrom": [[-9.816, 5.675, 5.5], [-11.78, 9.077, 5.5], [-5.888, 5.675, 5.5], [-7.852, 2.272, 5.5], [-13.745, 5.675, 5.5], [-1.959, 5.675, 5.5], [-3.923, 2.272, 5.5], [-7.84, 4.549, 6.103], [-9.804, 7.951, 6.103], [-3.911, 4.549, 6.103], [-5.876, 7.951, 6.103], [-11.768, 4.549, 6.103], [-13.733, 7.951, 6.103], [-1.947, 1.147, 6.103], [-9.841, 3.388, 7.606], [-11.805, 6.79, 7.606], [-5.912, 3.388, 7.606], [-7.876, 6.79, 7.606], [-0.019, 6.79, 7.606], [-1.983, 3.388, 7.606], [-3.948, 6.79, 7.606], [-9.818, 5.673, 9.084], [-11.782, 9.076, 9.084], [-5.889, 5.673, 9.084], [-7.853, 2.271, 9.084], [-13.746, 5.673, 9.084], [-1.96, 5.673, 9.084], [-3.925, 2.271, 9.084], [-7.857, 4.536, 9.743], [-9.822, 7.939, 9.743], [-3.929, 4.536, 9.743], [-5.893, 7.939, 9.743], [-11.786, 4.536, 9.743], [-0.0, 4.536, 9.743], [-1.964, 1.134, 9.743], [-9.818, 5.623, 11.453], [-11.802, 9.058, 11.616], [-5.914, 5.723, 11.511], [-7.828, 2.23, 11.729], [0.003, 2.346, 11.53], [-1.889, 5.652, 11.54], [-3.984, 2.257, 11.527], [-7.851, 4.573, 12.192], [-9.855, 7.833, 12.208], [-3.93, 4.563, 12.197], [-5.83, 7.907, 12.243], [-11.807, 4.577, 12.212], [-13.742, 7.945, 12.237], [-1.977, 1.153, 12.199], [-9.878, 3.359, 13.894], [-11.453, 6.598, 13.698], [-5.923, 3.854, 13.822], [-8.136, 6.529, 13.816], [-0.071, 0.453, 13.772], [-2.388, 3.321, 13.801], [-3.633, 6.646, 13.611], [-9.864, 5.642, 15.316], [-11.775, 9.145, 15.305], [-6.001, 5.657, 15.313], [-7.92, 2.255, 15.056], [-0.034, 2.27, 15.321], [-2.031, 5.762, 15.139], [-3.944, 2.423, 15.319], [-7.911, 4.327, 16.101], [-9.812, 8.0, 15.976], [-3.953, 4.731, 16.064], [-5.87, 7.967, 14.859], [-11.852, 4.535, 15.973], [0.011, 4.579, 14.838], [-2.052, 1.17, 15.971], [-16.589, 13.318, 18.571], [-13.202, 10.745, 18.38], [-21.731, 13.922, 18.016], [-18.364, 11.177, 18.433], [-14.886, 15.462, 18.397], [-25.257, 16.293, 18.399], [-23.533, 11.602, 17.959], [-20.048, 15.985, 18.572], [-17.562, 15.569, 17.992], [-14.007, 13.144, 18.521], [-22.688, 16.159, 18.629], [-19.237, 13.5, 18.484], [-15.76, 11.027, 17.964], [-12.335, 8.425, 18.494], [-24.341, 13.94, 18.533], [-20.946, 11.501, 18.421], [-18.237, 14.596, 20.477], [-14.9, 11.922, 20.478], [-23.452, 14.965, 20.628], [-20.006, 12.422, 20.593], [-16.559, 9.855, 20.15], [-13.086, 14.107, 20.615], [-25.148, 12.843, 20.598], [-21.662, 17.141, 20.612], [-15.628, 14.337, 20.625], [-12.274, 11.755, 20.551], [-20.896, 14.713, 20.496], [-17.422, 12.183, 20.633], [-13.968, 9.613, 20.607], [-24.217, 17.355, 20.487], [-22.575, 12.644, 20.119], [-19.065, 10.107, 20.668], [-16.853, 13.53, 22.681], [-13.416, 10.978, 22.681], [-22.01, 13.956, 22.681], [-18.572, 11.404, 22.681], [-15.134, 15.657, 22.681], [-25.447, 16.507, 22.681], [-23.728, 11.829, 22.681], [-20.291, 16.082, 22.681], [-17.713, 15.869, 22.681], [-14.275, 13.318, 22.681], [-22.869, 16.295, 22.681], [-19.431, 13.743, 22.681], [-15.994, 11.191, 22.681], [-12.556, 8.64, 22.681], [-24.588, 14.168, 22.681], [-21.15, 11.616, 22.681], [-18.572, 14.806, 24.736], [-15.134, 12.254, 24.736], [-23.728, 15.231, 24.736], [-20.291, 12.68, 24.736], [-16.853, 10.128, 24.736], [-13.416, 14.381, 24.736], [-25.447, 13.105, 24.736], [-22.01, 17.358, 24.736], [-15.994, 14.594, 24.736], [-12.556, 12.042, 24.736], [-21.15, 15.019, 24.736], [-17.713, 12.467, 24.736], [-14.275, 9.915, 24.736], [-24.588, 17.571, 24.736], [-22.869, 12.892, 24.736], [-19.431, 10.341, 24.736]]}, "structure_relaxed_by_DFT": {"cell_angstrom": [[0.0, 6.805, 0.0], [-13.75, 3.402, 0.0], [0.0, 0.0, 30.236]], "elements": ["O", "O", "O", "O", "O", "O", "O", "La", "La", "La", "La", "La", "La", "La", "O", "O", "O", "O", "O", "O", "O", "La", "La", "La", "La", "La", "La", "La", "O", "O", "O", "O", "O", "O", "O", "O", "O", "O", "O", "O", "O", "O", "La", "La", "La", "La", "La", "La", "La", "O", "O", "O", "O", "O", "O", "O", "La", "La", "La", "La", "La", "La", "La", "O", "O", "O", "O", "O", "O", "O", "Zn", "Zn", "Zn", "Zn", "Zn", "Zn", "Zn", "Zn", "Cu", "Cu", "Cu", "Cu", "Cu", "Cu", "Cu", "Cu", "Zn", "Zn", "Zn", "Zn", "Zn", "Zn", "Zn", "Zn", "Cu", "Cu", "Cu", "Cu", "Cu", "Cu", "Cu", "Cu", "Zn", "Zn", "Zn", "Zn", "Zn", "Zn", "Zn", "Zn", "Cu", "Cu", "Cu", "Cu", "Cu", "Cu", "Cu", "Cu", "Zn", "Zn", "Zn", "Zn", "Zn", "Zn", "Zn", "Zn", "Cu", "Cu", "Cu", "Cu", "Cu", "Cu", "Cu", "Cu"], "positions_angstrom": [[-9.816, 5.675, 5.5], [-11.78, 9.077, 5.5], [-5.888, 5.675, 5.5], [-7.852, 2.272, 5.5], [-13.745, 5.675, 5.5], [-1.959, 5.675, 5.5], [-3.923, 2.272, 5.5], [-7.84, 4.549, 6.103], [-9.804, 7.951, 6.103], [-3.911, 4.549, 6.103], [-5.876, 7.951, 6.103], [-11.768, 4.549, 6.103], [-13.733, 7.951, 6.103], [-1.947, 1.147, 6.103], [-9.841, 3.388, 7.606], [-11.805, 6.79, 7.606], [-5.912, 3.388, 7.606], [-7.876, 6.79, 7.606], [-0.019, 6.79, 7.606], [-1.983, 3.388, 7.606], [-3.948, 6.79, 7.606], [-9.818, 5.673, 9.084], [-11.782, 9.076, 9.084], [-5.889, 5.673, 9.084], [-7.853, 2.271, 9.084], [-13.746, 5.673, 9.084], [-1.96, 5.673, 9.084], [-3.925, 2.271, 9.084], [-7.857, 4.536, 9.743], [-9.822, 7.939, 9.743], [-3.929, 4.536, 9.743], [-5.893, 7.939, 9.743], [-11.786, 4.536, 9.743], [0.0, 4.536, 9.743], [-1.964, 1.134, 9.743], [-9.82, 5.632, 11.456], [-11.803, 9.058, 11.617], [-5.917, 5.716, 11.524], [-7.827, 2.223, 11.719], [-0.002, 2.34, 11.549], [-1.906, 5.646, 11.551], [-3.978, 2.246, 11.527], [-7.863, 4.557, 12.186], [-9.853, 7.847, 12.204], [-3.936, 4.545, 12.188], [-5.834, 7.906, 12.25], [-11.801, 4.569, 12.21], [-13.741, 7.951, 12.25], [-1.973, 1.141, 12.194], [-9.855, 3.377, 13.816], [-11.506, 6.632, 13.689], [-5.864, 3.755, 13.775], [-8.109, 6.533, 13.786], [-0.058, 0.338, 13.717], [-2.326, 3.292, 13.775], [-3.696, 6.65, 13.639], [-9.852, 5.616, 15.283], [-11.784, 9.112, 15.232], [-5.968, 5.624, 15.247], [-7.909, 2.22, 15.03], [-0.027, 2.235, 15.241], [-2.023, 5.708, 15.127], [-3.944, 2.365, 15.269], [-7.888, 4.316, 16.029], [-9.815, 7.97, 15.93], [-3.954, 4.667, 16.067], [-5.882, 7.933, 14.912], [-11.847, 4.508, 15.899], [0.001, 4.545, 14.889], [-2.029, 1.131, 15.935], [-16.562, 13.308, 18.528], [-13.183, 10.763, 18.348], [-21.728, 13.929, 17.976], [-18.336, 11.182, 18.414], [-14.88, 15.47, 18.375], [-25.243, 16.305, 18.379], [-23.535, 11.607, 17.925], [-20.056, 15.999, 18.529], [-17.56, 15.559, 17.966], [-13.993, 13.17, 18.472], [-22.674, 16.154, 18.596], [-19.234, 13.506, 18.472], [-15.731, 11.031, 17.905], [-12.333, 8.451, 18.485], [-24.317, 13.96, 18.51], [-20.93, 11.508, 18.4], [-18.179, 14.576, 20.42], [-14.86, 11.887, 20.385], [-23.412, 14.954, 20.583], [-19.961, 12.391, 20.547], [-16.521, 9.845, 20.11], [-13.029, 14.07, 20.558], [-25.11, 12.823, 20.541], [-21.618, 17.113, 20.558], [-15.575, 14.309, 20.573], [-12.236, 11.722, 20.493], [-20.849, 14.679, 20.436], [-17.384, 12.174, 20.585], [-13.921, 9.574, 20.559], [-24.165, 17.35, 20.423], [-22.542, 12.627, 20.099], [-19.032, 10.078, 20.613], [-16.878, 13.561, 22.61], [-13.441, 11.01, 22.61], [-22.035, 13.987, 22.61], [-18.597, 11.435, 22.61], [-15.16, 15.688, 22.61], [-25.472, 16.538, 22.61], [-23.753, 11.86, 22.61], [-20.316, 16.113, 22.61], [-17.738, 15.9, 22.61], [-14.3, 13.349, 22.61], [-22.894, 16.326, 22.61], [-19.456, 13.774, 22.61], [-16.019, 11.222, 22.61], [-12.581, 8.67, 22.61], [-24.613, 14.199, 22.61], [-21.175, 11.648, 22.61], [-18.597, 14.837, 24.665], [-15.159, 12.285, 24.665], [-23.753, 15.262, 24.665], [-20.316, 12.711, 24.665], [-16.878, 10.159, 24.665], [-13.441, 14.412, 24.665], [-25.472, 13.136, 24.665], [-22.035, 17.389, 24.665], [-16.019, 14.625, 24.665], [-12.581, 12.073, 24.665], [-21.175, 15.05, 24.665], [-17.738, 12.498, 24.665], [-14.3, 9.946, 24.665], [-24.613, 17.602, 24.665], [-22.894, 12.923, 24.665], [-19.456, 10.372, 24.665]]}, "notes_on_the_results": {"warnings": ["The ceramic's top, from which the height is taken, is at its highest O, and 0.29 Å above the bare face's. Of the atoms in its outer 1 Å, 5 of 7 O have risen by 0.13 to 0.29 Å, 2 of 7 La have risen by 0.10 to 0.11 Å, 2 of 7 O have sunk by 0.86 to 0.88 Å and 1 of 7 La has sunk by 0.14 Å. The rest have kept their heights within 0.1 Å."]}, "run_times": ["search of a film's placings with PET-MAD (134 atoms): 99 s on 16 vCPUs (Intel Xeon).", "r²SCAN+rVV10 relaxation of a slab, 5 runs (64 to 134 atoms): 46 to 840 s each on 16 vCPUs (AMD EPYC, Intel Xeon).", "r²SCAN+rVV10 levels of a slab (134 atoms): 121 s on 16 vCPUs (AMD EPYC)."]}